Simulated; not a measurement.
{"material": "amorphous Hf₆₁Al₂₆Zr₁₃ oxynitride with 42% N", "family": "amorphous high-κ oxides", "design": {"base": "Hf", "second": "Zr", "second_percent": 13, "third": "Al", "third_percent": 26, "fourth": null, "fourth_percent": 0, "nitrogen": 42}, "nominal_atomic_percent": {"Al": 10.21, "Hf": 23.96, "N": 25.5, "O": 35.21, "Zr": 5.11}, "method": "One cell of this glass, which learned potentials quenched from the melt and DFT then relaxed. One cell's values scatter about the glass's. Springs kept the hot anions from pairing. So fast a quench leaves more disorder than a real glass has, and the composition may really crystallise or unmix. VASP then calculated the cells in r²SCAN+rVV10 at one k-point, without spin. A cell counts as relaxed if no force is over 0.15 eV/Å. A learned potential proposes how the ions follow a strain or a field, and directions in which it slides are pinned. That can leave one cell's modulus a fifth too high. The moduli are Voigt's averages, an upper bound. Neighbours are counted within 1.32 times the cation's usual distance to its three nearest anions, and their means are over the cations. The mean bond length averages each kind of bond's median. The formation energy is from the elements' crystals and molecules, whose runs had their own cutoff and k-meshes, with no correction. The electrons' responses are plain r²SCAN's. The spectrum is of independent electrons on a finer mesh, with the empty bands raised by HSE06's shift. Tauc's line is fitted where α is 30,000 to 200,000 per cm, and no gap is given where it ends well below the cells' lowest transitions. The index is at 633 nm, from ε∞ in a finite field, with that spectrum's dispersion.", "check_against_measurements": {"summary": "Against measurements on dense films and bulk glasses of oxides and oxynitrides, this method's mean error, and its root-mean-square error in a change, were: density 1% low and 5% (45 cases); Young's modulus 18% low and 21% (29 cases); index 1% high and 3% (34 cases); dielectric constant κ 3% low and 37% (76 cases); Tauc gap 13% low and 23% (31 cases, and 1 with no value). Over amorphous materials of all sorts, they were 1% high and 2% for 50 bond lengths, and 1% high and 13% for 53 coordination numbers. No formation energy or thermal conductivity was compared.", "properties": {"density": {"bar": "met", "least_change_taken_as_resolved": "12%"}, "Young's modulus": {"bar": "missed, with an error in a change of 21% (23% among films), against a bar of 11% and 64% for predicting no change", "least_change_taken_as_resolved": "26%"}, "refractive index": {"bar": "missed, with an error in a change of 4.1% among films, against a bar of 3.5% and 19% for predicting no change", "least_change_taken_as_resolved": "7%"}, "dielectric constant κ": {"bar": "missed, with an error in a change of 37% (45% among films), against a bar of 15% and 90% for predicting no change", "least_change_taken_as_resolved": "57%"}, "Tauc gap": {"bar": "missed, with an error in a change of 23%, against a bar of 9% and 39% for predicting no change", "least_change_taken_as_resolved": "26%"}, "mean bond length": {"bar": "missed, with an error in a change of 2.7% among films, against a bar of 2% and 22% for predicting no change", "least_change_taken_as_resolved": "4%"}, "mean coordination number": {"bar": "missed, with an error in a change of 13% (15% among films), against a bar of 10% and 69% for predicting no change", "least_change_taken_as_resolved": "17%"}}}, "atoms_in_the_cell": {"Al": 11, "Hf": 23, "N": 25, "O": 35, "Zr": 5}, "density_g_per_cm3": 7.919, "youngs_modulus_gpa": 170.04, "mean_coordination": 5.462, "mean_bond_length_angstrom": 2.076, "formation_energy_ev_per_atom": -2.708, "static_dielectric_constant": 21.48, "refractive_index": 2.318, "tauc_gap_ev": 3.42, "bulk_modulus_gpa": 143.107, "shear_modulus_gpa": 65.301, "electronic_dielectric_constant": 5.097, "hse06_gap_between_levels_at_gamma_ev": 3.673, "failures": [], "structure_from_the_learned_potential": {"cubic_cell_side_angstrom": 10.663, "positions_angstrom": {"Al": [[6.521, 9.858, 6.82], [7.263, 7.855, 3.385], [9.421, 5.61, 3.516], [7.661, 6.814, 6.855], [10.402, 0.651, 10.517], [1.767, 9.801, 7.694], [2.353, 2.023, 9.944], [5.584, 2.806, 4.583], [7.829, 0.404, 4.247], [2.854, 7.204, 8.952], [8.733, 3.153, 5.22]], "Hf": [[3.964, 3.249, 1.47], [0.066, 5.647, 6.417], [9.913, 2.761, 1.916], [4.218, 10.484, 9.731], [4.413, 8.123, 6.68], [8.654, 3.937, 8.974], [0.939, 2.611, 7.089], [9.31, 5.896, 0.775], [2.373, 3.233, 4.285], [6.913, 8.544, 9.566], [6.797, 4.111, 1.613], [4.459, 5.822, 3.802], [2.701, 0.479, 1.885], [1.971, 5.646, 1.56], [5.729, 5.338, 9.313], [0.923, 4.657, 9.612], [9.53, 8.732, 5.734], [0.279, 1.031, 4.551], [1.374, 8.406, 0.376], [3.414, 4.561, 7.221], [5.991, 2.257, 7.449], [3.719, 0.367, 4.879], [10.003, 8.419, 8.856]], "N": [[7.511, 9.697, 2.908], [5.84, 9.711, 0.244], [3.727, 1.899, 3.234], [3.048, 9.555, 0.575], [0.48, 6.415, 0.003], [3.867, 1.488, 0.293], [8.635, 4.395, 2.352], [6.438, 8.12, 7.515], [9.901, 2.004, 6.143], [10.307, 4.303, 7.927], [1.411, 8.391, 8.876], [2.022, 1.518, 5.651], [10.359, 9.49, 0.048], [3.108, 4.612, 2.892], [9.289, 0.916, 1.324], [4.94, 3.666, 8.348], [1.641, 4.258, 5.986], [9.892, 3.9, 10.657], [9.425, 7.225, 7.231], [8.008, 10.398, 5.97], [9.339, 4.897, 5.169], [5.75, 7.055, 2.751], [10.613, 9.857, 7.11], [2.253, 3.908, 0.405], [0.823, 2.446, 3.208]], "O": [[6.305, 1.256, 3.884], [3.878, 8.739, 8.52], [8.512, 7.459, 10.18], [4.769, 1.776, 5.902], [5.729, 0.284, 8.093], [3.087, 6.905, 0.076], [7.744, 7.506, 5.112], [7.32, 5.37, 7.926], [5.094, 4.631, 0.515], [4.324, 6.305, 7.952], [6.312, 2.275, 1.31], [2.239, 3.199, 8.562], [4.357, 4.31, 5.381], [5.729, 4.106, 3.31], [2.694, 9.377, 6.13], [8.371, 9.811, 8.81], [0.711, 8.513, 2.353], [4.425, 10.002, 2.77], [5.667, 7.125, 10.318], [0.446, 7.432, 5.082], [10.501, 1.475, 8.928], [3.016, 7.24, 2.643], [9.96, 9.951, 4.047], [7.009, 3.049, 5.762], [7.514, 4.964, 10.453], [0.264, 5.564, 2.562], [1.957, 5.835, 8.17], [5.193, 9.67, 5.631], [1.256, 1.285, 0.531], [8.884, 1.888, 3.866], [7.822, 2.226, 8.382], [8.771, 7.122, 2.596], [3.554, 7.048, 5.194], [2.505, 0.531, 8.668], [1.991, 10.332, 3.732]], "Zr": [[4.607, 8.059, 1.24], [9.48, 9.604, 2.009], [6.046, 0.33, 1.992], [1.922, 8.28, 4.058], [9.137, 0.663, 7.567]]}}, "structure_relaxed_by_dft": {"cubic_cell_side_angstrom": 10.655, "positions_angstrom": {"Al": [[6.51, 9.839, 6.811], [7.259, 7.848, 3.383], [9.428, 5.61, 3.53], [7.659, 6.787, 6.856], [10.399, 0.669, 10.514], [1.755, 9.799, 7.654], [2.38, 2.133, 10.014], [5.573, 2.835, 4.602], [7.778, 0.416, 4.245], [2.855, 7.206, 8.938], [8.74, 3.137, 5.234]], "Hf": [[4.004, 3.252, 1.509], [0.097, 5.602, 6.438], [9.898, 2.765, 1.916], [4.181, 10.506, 9.698], [4.391, 8.114, 6.682], [8.652, 3.907, 8.974], [1.005, 2.485, 7.129], [9.307, 5.92, 0.79], [2.34, 3.225, 4.278], [6.907, 8.569, 9.555], [6.798, 4.142, 1.602], [4.449, 5.815, 3.799], [2.687, 0.483, 1.873], [1.97, 5.653, 1.555], [5.739, 5.352, 9.32], [0.922, 4.66, 9.597], [9.506, 8.705, 5.714], [0.255, 0.997, 4.536], [1.381, 8.43, 0.346], [3.417, 4.57, 7.216], [5.969, 2.252, 7.442], [3.743, 0.375, 4.839], [10.001, 8.4, 8.837]], "N": [[7.497, 9.693, 2.91], [5.82, 9.714, 0.245], [3.712, 1.888, 3.227], [3.061, 9.562, 0.568], [0.469, 6.419, 10.629], [3.868, 1.495, 0.31], [8.619, 4.405, 2.376], [6.435, 8.098, 7.494], [9.926, 2.01, 6.155], [10.302, 4.278, 7.942], [1.417, 8.401, 8.848], [2.016, 1.465, 5.624], [10.35, 9.501, 0.036], [3.079, 4.611, 2.9], [9.289, 0.907, 1.347], [4.947, 3.681, 8.344], [1.669, 4.19, 6.02], [9.894, 3.901, 0.012], [9.419, 7.211, 7.23], [8.0, 10.394, 5.954], [9.374, 4.867, 5.168], [5.76, 7.031, 2.733], [10.589, 9.842, 7.087], [2.266, 3.893, 0.418], [0.812, 2.42, 3.204]], "O": [[6.254, 1.258, 3.895], [3.876, 8.752, 8.517], [8.496, 7.498, 10.221], [4.729, 1.806, 5.904], [5.713, 0.269, 8.091], [3.075, 6.915, 0.078], [7.749, 7.48, 5.104], [7.339, 5.355, 7.934], [5.087, 4.667, 0.517], [4.312, 6.309, 7.983], [6.3, 2.296, 1.305], [2.262, 3.235, 8.583], [4.405, 4.331, 5.376], [5.662, 4.075, 3.261], [2.678, 9.331, 6.105], [8.356, 9.8, 8.777], [0.735, 8.489, 2.319], [4.428, 10.004, 2.753], [5.66, 7.146, 10.293], [0.431, 7.398, 5.061], [10.47, 1.486, 8.926], [3.041, 7.218, 2.666], [9.991, 9.877, 4.038], [7.01, 3.04, 5.756], [7.527, 4.982, 10.453], [0.247, 5.586, 2.529], [1.937, 5.85, 8.13], [5.177, 9.669, 5.635], [1.256, 1.304, 0.528], [8.878, 1.857, 3.887], [7.794, 2.214, 8.366], [8.775, 7.136, 2.601], [3.542, 6.994, 5.226], [2.476, 0.579, 8.598], [1.997, 10.314, 3.712]], "Zr": [[4.618, 8.055, 1.233], [9.467, 9.567, 1.999], [6.047, 0.337, 1.959], [1.92, 8.262, 4.07], [9.113, 0.665, 7.552]]}}, "run_times": ["melt and quench on the learned potential PET-MAD-S 1.6 (with VASP's single points, to correct its pressure), 6 runs (99 to 104 atoms): 2,869 to 5,168 s each on 4 vCPUs (Intel Xeon).", "r²SCAN+rVV10 relaxation in VASP, 6 runs (99 to 104 atoms): 240 to 1,035 s each on 16 vCPUs (AMD EPYC, Intel Xeon).", "r²SCAN response to a field in VASP, 4 runs (99 to 102 atoms): 1,074 to 2,047 s each on 16 vCPUs (AMD EPYC, Intel Xeon).", "r²SCAN+rVV10 force constants in VASP, 4 runs (99 to 102 atoms): 577 to 758 s each on 16 vCPUs (AMD EPYC, Intel Xeon).", "r²SCAN+rVV10 elastic constants in VASP, 6 runs (99 to 104 atoms): 926 to 1,585 s each on 16 vCPUs (AMD EPYC, Intel Xeon).", "HSE06 levels in VASP, 4 runs (99 to 102 atoms): 125 to 273 s each on 16 vCPUs (AMD EPYC, Intel Xeon).", "r²SCAN optical spectrum in VASP, 4 runs (99 to 102 atoms): 616 to 811 s each on 16 vCPUs (AMD EPYC, Intel Xeon)."]}